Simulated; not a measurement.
{"formula": "Tl3CeSb3Se8", "space_group": "R-3m", "property": "Bader charges", "method": {"name": "r²SCAN+rVV10, with Bader's analysis of the density", "program": "our DFT code", "known_error": "In our tests on over 100 crystals, our DFT code's and VASP's mean charges of an element differed by 0.01 e in the median, and by about 0.3 e at most, in perchlorates, where our DFT code's match a calculation with all the electrons."}, "notes": ["Sites are numbered by element in the order of the structure's list, and are given only where an element's atoms differ by 0.05 e or more.", "A Bader charge is not an oxidation state: in a salt it's usually smaller, and in an alloy it also counts how the atoms share the space.", "Our own script averages the atoms' charges, and gives any maximum of the density on a bond between two like atoms of a non-metal or metalloid to those atoms.", "The values leave out spin–orbit coupling.", "The remaining notes are on the crystal's structure and ground state.", "r²SCAN leaves the 4f electron of trivalent Ce at the Fermi level, which can make an insulator a metal. A partly filled 4f shell has several states in r²SCAN, and a calculation can end in one that is up to 0.1 eV per atom above the lowest."], "caution": "The crystal's structure or ground state is in some doubt; see the notes after the results.", "structure": {"cell": {"a": 8.3, "c": 22.568}, "sites": [["Tl", "9d", 0.5, 0, 0.5], ["Ce", "3a", 0, 0, 0], ["Sb", "9e", 0.5, 0, 0], ["Se", "6c", 0, 0, 0.2619], ["Se", "18h", 0.1667, 0.8333, 0.0701]], "relaxed_in": "r²SCAN+rVV10", "starting_structure": "a calculated one from the Alexandria database"}, "values": {"mean_charges_e": {"Tl": 0.55, "Ce": 1.82, "Sb": 1.04, "Se": -0.83}, "charges_of_unlike_sites_e": {"Se1": -0.78, "Se2": -0.84}, "mean_basin_volumes_Å3": {"Tl": 30.8, "Ce": 19.7, "Sb": 22.3, "Se": 33.0}}, "ground_state": {"method": "r²SCAN+rVV10", "program": "our DFT code", "energy_above_hull_meV_per_atom": 37, "magnetic_order": "none"}, "notes_on_the_results": {"notes": ["The remaining notes are on the crystal's structure and ground state.", "In r²SCAN+rVV10, a gap as narrow as this crystal's is often half the real one, or less.", "Spin–orbit coupling takes the ground state's density of states at the Fermi level from 0.00 to 0.21 per eV per atom."]}, "run_times": {"this_property": ["Our DFT code, r²SCAN+rVV10 single point with Bader charges (15 atoms, 6×6×6 k-mesh): 68 s on 16 vCPUs (AMD EPYC)."]}}